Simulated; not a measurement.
{"fragment": "TaF5", "formula": "TaF5", "covered_by": "H*, 21 in the cell, or 13.8 a nm²", "face": "TaSi₂(10-12)", "about": "Part of a network of reactions for the thermal atomic layer deposition of TaSi2 on itself. The slab was cut from the crystal at rev-vdW-DF2's lattice (a = 4.800, c = 6.586 Å), and is 7.6 Å thick, with its lowest 52% of atoms held and Si outermost. In rev-vdW-DF2 it had the lowest surface energy of 24 endings of 6 low-index faces that aren't polar, each in its smallest cell, at chemical potentials midway between those of the film's equilibria with its two neighbouring solids. In rev-vdW-DF2's tests of this slab with Cl, CO and an adatom, a finer k-mesh than the energies' moved an energy of adsorption by up to 0.009 eV (0.6%), a wider cell (where the site was the same) by 0.01 eV (0.7%), and more held layers by 0.06 eV (3.8%), where the percentages are of those energies' mean size.", "method": "Plane-wave PAW DFT in our DFT code. rev-vdW-DF2 made the structures and vibrations, from starts that learned potentials proposed, and r²SCAN+rVV10, optB88-vdW and RPBE are single points on those structures. optB88-vdW is close kin to rev-vdW-DF2, so their agreement shows little. RPBE has no dispersion, so it binds large fragments too weakly, to the slab and to each other. A star marks what is adsorbed. Energies are electronic, with no zero-point energy unless they say so. PET-MAD ran with D3 dispersion. The slab is Ta27Si60, with its lowest 45 atoms held, in a cell of 1.53 nm² by 25 Å, with a dipole correction. Its k-mesh is 2×2 shifted for structures and 3×3 shifted for energies, which are extrapolated from a Gaussian smearing of 0.2 eV. Each energy had a search for lower electronic states. rev-vdW-DF2's also tested for a magnet, and the other methods have spin only where it found one. In a bond or a structure the slab's atoms are marked (s) and the layer's (l), and z is from the slab's highest atom under the layer alone. Atoms count as bonded within 1.22 times the sum of their covalent radii plus 0.1 Å, and hollows of different stacking aren't told apart. Wavenumbers are with the slab held still, so by the reduced mass the stretch of a bond to one of its atoms is too low, by up to about half where that atom is much the lighter. The layer is held still too, so the stretch of a heavy atom's bond to one of its light atoms can be several times too low. The layer's copies are spectators, and whatever the equation names is added to them. Every structure has that same count, which stay whole on the slab but are arranged anew, and its energy is taken against the layer alone, as its own search arranged it, which needn't be the lowest way. What is added can squeeze the spectators into the rest of a small cell, which can cost more than on a wide face at this coverage. Only a metal atom that is added, bare or in a complex, may bond to spectators, and not if one of its ligands is their like. Any other bond to one counts as another species, and so as another step. Whether such a layer would form, or last at a process's temperature, isn't tested here.", "the_layer_alone_in_rev-vdW-DF2": {"copies_by_their_bonds": {"H to 1 Si and 1 Ta": 13, "H to 1 Si": 7, "H to 2 Ta": 1}}, "known_errors": ["Against 9 binding energies of H, O and small molecules on Ru, Rh and Ir, derived from measurements, the mean absolute error was 0.33 eV (29% of the mean size) in rev-vdW-DF2, 0.49 (43%) in r²SCAN+rVV10, 0.33 (29%) in optB88-vdW and 0.29 (25%) in RPBE. In rev-vdW-DF2, all of them were too strong. RPBE's error is mostly that of NH₃ and two alkanes, which it binds too weakly or not at all. In rev-vdW-DF2, 7 differences between them of over 0.2 eV (0.61 on average) were 25% off, and 100% had the right sign. So rev-vdW-DF2 missed our pass mark (0.2 eV and 25%, with differences under 50% off and 85% right in sign). Trends between faces are barely tested. No measured case had a halogen, a precursor or a large ligand, or was on Mo or a compound.", "In all 26 whole reactions that were checked against tabulated enthalpies (of metal halides, carbonyls and RuO₄), all four methods put the way from the gaseous precursor to the film too far uphill, by a mean 1.6 to 1.9 eV a molecule (47% to 57% of the mean size). Their spread doesn't show this error, and how it's shared among the steps is unknown.", "That check is of clean faces. Among spectators only two values were checked, water's binding among O on Ru and CO's barrier to burning among O on Rh (with 0.44 of a layer, against the measured 0.5), and the mean absolute error was 0.18 eV (20% of the mean size) in rev-vdW-DF2, 0.33 (37%) in r²SCAN+rVV10, 0.18 (21%) in optB88-vdW and 0.27 (30%) in RPBE. These are too few for a pass.", "A lower arrangement may exist. A fragment that is no step's reactant has seldom had such a start.", "Of 161 random states and tops on covered faces, a search twice as long from another seed found one lower by over 0.1 eV for 29 (18%), by 1.12 eV at most, and only a higher one for 25. It found one for 1 of the 2 that had none.", "In 14 random cases with no spin in the narrower cells, VASP's r²SCAN+rVV10 gave the saddles' heights over their two ends within 0.008 eV of this program's on average (1.0% of their mean size), and 0.04 eV at worst."], "search": "The learned potential PET-MAD relaxed 112 starts, and then 144 changes to the lowest. The starts brought the free molecule down onto the layer or into a hole in it, or took its poses from the clean face, so a lower form may lie behind a barrier. Another learned potential relaxed the lowest again. DFT relaxed 6 of the proposed structures.", "reaction": "TaF5(g) → TaF5*", "its_energy_eV": {"covered": {"rev-vdW-DF2": -0.58, "r²SCAN+rVV10": -0.68, "optB88-vdW": -0.72, "RPBE": -0.01, "range": "0.71 eV, 143% of their mean size (0.14 eV without RPBE)", "signs": "too near zero to tell"}, "clean": {"rev-vdW-DF2": -0.72, "r²SCAN+rVV10": -0.92, "optB88-vdW": -0.85, "RPBE": 0.06}}, "rise_from_the_clean_face_eV": {"rev-vdW-DF2": 0.14, "r²SCAN+rVV10": 0.24, "optB88-vdW": 0.13, "RPBE": -0.06, "range": "0.30 eV, 211% of their mean size (0.11 eV without RPBE)", "signs": "differ, but only by RPBE's"}, "entrance": "PET-MAD pressed the molecule through the layer onto the slab and lifted it off in several ways, and DFT relaxed only the highest point of the lowest one or two, with the height of its centre held and springs that keep its bonds from stretching far, which can raise it. A point whose layer then moved by over 0.8 Å is passed over, so the easiest way in may be lower. It lay 2.9 Å from the slab, and at -0.01 eV against the free molecule in rev-vdW-DF2. So no clear barrier over the gas was seen, but the potential may hide one further in. In rev-vdW-DF2 it takes 1.2 eV/Å to hold it there, so it's on a steep slope, and the top lies elsewhere.", "in_rev-vdW-DF2": {"bonded": "no bond to the slab; Ta to a spectator's H", "bonded_on_the_clean_face": "Ta to 1 Si; F to 1 Ta", "bonds_to_the_slab_Å": "none, and the nearest contact is 3.26 Å", "own_bonds_Å": {"Ta1–F2": 1.86, "Ta1–F3": 1.9, "Ta1–F4": 1.89, "Ta1–F5": 1.9, "Ta1–F6": 1.89}, "bader_charge_e": -0.17, "bader_charges_e": {"Ta1": 3.06, "F2": -0.61, "F3": -0.66, "F4": -0.64, "F5": -0.67, "F6": -0.64}, "work_function_eV": {"the_layer_alone": 4.7, "with_it": 5.18}, "wavenumbers_cm-1": "10 17 32 60 77 79 95 189 191 202 208 210 289 592 617 624 667 680", "to_the_nearest_spectators_Å": ["Ta1–H(l) 2.08", "F3–H(l) 2.79", "F5–H(l) 2.91"], "structure_Å": "Ta1 0.00 0.00 2.96; F2 -0.52 -0.53 4.66; F3 0.19 -1.69 2.11; F4 1.87 0.04 3.17; F5 -1.69 0.14 2.10; F6 -0.03 1.88 3.15; H(l) 0.67 0.63 1.09; H(l) 2.39 -2.70 0.73; H(l) -2.73 2.19 0.32"}, "notes": ["TaF5* is bound differently on the clean face (Ta to 1 Si; F to 1 Ta), so the two faces' values are of unlike states."], "run_times": ["a search for a fragment's layers with the learned potential PET-MAD (123 atoms): 3,215 s on 16 vCPUs (AMD EPYC).", "anneals by molecular dynamics, and relaxations with a learned potential, and not DFT (108 atoms): 115 s on one shared H100.", "relaxations with a learned potential, and not DFT, 2 runs (108 to 114 atoms): 1 to 2 s each on one shared H100.", "rev-vdW-DF2 relaxation of a slab in our DFT code, 10 runs (108 to 114 atoms): 78 to 980 s each on 16 vCPUs (AMD EPYC, Intel Xeon).", "rev-vdW-DF2 single point on a slab in our DFT code, with a search for lower electronic states, 5 runs (108 to 114 atoms): 21 to 378 s each on 16 vCPUs (AMD EPYC, Intel Xeon).", "a search for a fragment's poses with the learned potential PET-MAD (93 atoms): 420 s on 16 vCPUs (AMD EPYC).", "a search for a fragment's poses among spectators with the learned potential PET-MAD (114 atoms): 1,419 s on 16 vCPUs (AMD EPYC).", "r²SCAN+rVV10 single point on a slab in our DFT code, with a search for lower electronic states, 3 runs (108 to 114 atoms): 301 to 443 s each on 16 vCPUs (AMD EPYC, Intel Xeon).", "optB88-vdW single point on a slab in our DFT code, with a search for lower electronic states, 3 runs (108 to 114 atoms): 114 to 209 s each on 16 vCPUs (Intel Xeon).", "RPBE single point on a slab in our DFT code, with a search for lower electronic states, 3 runs (108 to 114 atoms): 51 to 238 s each on 16 vCPUs (AMD EPYC, Intel Xeon).", "rev-vdW-DF2 force constants of an adsorbate by finite differences in our DFT code (114 atoms): 1,956 s on 16 vCPUs (Intel Xeon).", "rev-vdW-DF2 relaxation with a molecule's height held in our DFT code, with the learned potential PET-MAD choosing the steps, 2 runs (114 atoms): 224 to 253 s each on 16 vCPUs (AMD EPYC, Intel Xeon)."]}